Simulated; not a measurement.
{"formula": "HfSe0.333S2.667", "space_group": "P2_1/m", "property": "random alloy", "of": {"alloy": "Hf(Se1-xSx)3", "x": 0.889}, "method": {"name": "r²SCAN+rVV10 on a special quasirandom cell of 96 atoms, at 0 K and without the entropy of mixing; the gap is HSE06's without spin–orbit coupling, self-consistent on one k-point, plus what a dense mesh adds in the end members, and with degenerate band edges averaged", "program": "The DFT code, and icet 4.0 for the arrangement", "known_error": "In our tests on 150 semiconductors to which it gave 1 to 4 eV, HSE06 missed the measured gap by 0.3 eV on average, and was up to about 1 eV too narrow in ionic ones; in 15 alloys, mostly of tetrahedral semiconductors, its bowing was 0.2 eV off on average."}, "notes": ["The distances are means over each shared site's 1 or 4 nearest atoms.", "Se is spread evenly over 3 kinds of site, though real atoms may prefer one.", "The formation energy is relative to hcp Hf, orthorhombic S₈ and trigonal Se.", "Coordinates of k are in the reciprocal axes of the conventional cell."], "values": {"band_gap_eV": 1.91, "band_gap_with_spin_orbit_eV": 1.89, "gap_type": "indirect", "valence_top_at": "near k = (0.12, 0, 0.02)", "conduction_bottom_at": "zone-boundary point k = (0, 0, 0.5)", "least_direct_gap_eV": 1.97, "gaps_to_the_conduction_edge_at_other_points_eV": {"zone-boundary point k = (0.5, 0, 0)": 2.13, "zone-boundary point k = (0.5, 0, −0.5)": 2.16}, "bowing_at_this_x_eV": 0.27, "end_members_gaps_in_this_structure_eV": {"HfSe3": 0.94, "HfS3": 2.01}, "mixing_energy_meV_per_atom": 3.0, "interaction_parameter_eV_per_shared_site": 0.04, "formation_energy_eV_per_atom": -1.366, "density_g_per_cm3": 5.79, "volume_Å3_per_atom": 20.83, "volume_above_vegards_law_percent": 0.2, "mean_nearest_neighbour_distances_Å": {"Hf–Se": 2.72, "Hf–S": 2.65, "Se–Se": 2.35, "Se–S": 2.22, "S–S": 2.08}}, "structure": {"cell": {"a": 5.136, "b": 3.608, "c": 9.067, "beta": 97.37}, "sites": [["Hf", "2e", 0.2154, 0.25, 0.346], [{"Se": 0.111, "S": 0.889}, "2e", 0.0314, 0.25, 0.8265], [{"Se": 0.111, "S": 0.889}, "2e", 0.6207, 0.25, 0.8291], [{"Se": 0.111, "S": 0.889}, "2e", 0.7378, 0.25, 0.447]], "relaxed_in": "r²SCAN+rVV10", "starting_structure": "one between the relaxed HfSe3 and HfS3, both begun in the structure of HfSe3, which is a calculated one from the Materials Project"}, "ground_state": {"method": "r²SCAN+rVV10", "program": "dft", "energy_above_hull_meV_per_atom": 15}, "notes_on_the_results": {"notes": ["The gap with spin–orbit coupling is HSE06's, less the 0.02 eV that the coupling takes from r²SCAN+rVV10's gap in this cell.", "The bowing is of the gap from near k = (0.12, 0, 0.02) to zone-boundary point k = (0, 0, 0.5), which is 1.35 eV in HfSe3 and 2.01 in HfS3.", "Among measured and predicted phases the hull is of HfS3 (P2_1/m), HfS2 (P-3m1) and Se, and lies 12 meV per atom below the end members in this structure, from which the mixing energy is taken.", "The structure is the supercell's average, in HfSe3's symmetry, and the atoms lie up to 0.17 Å from its sites. A learned potential took the relaxation's first steps, and DFT finished it."]}, "run_times": {"this_property": ["r²SCAN+rVV10 single point, 3 runs (8 atoms): from 8 s (48 k-points, spin-polarised) to 10 s (256 k-points) on 4 vCPUs (AMD EPYC), summing to 26 s.", "r²SCAN+rVV10 relaxation, 2 runs (8 atoms): 28 s (210 k-points, 5 steps) and 60 s (96 k-points, 7 steps) on 4 vCPUs.", "r²SCAN+rVV10 single point with band energies (8 atoms, 126 k-points, bands at 191 k-points): 6 s on 16 vCPUs (AMD EPYC).", "r²SCAN+rVV10 single point with band energies, 2 runs (8 atoms, 126 k-points): 13 s (bands at 24 k-points) and 13 s (bands at 19 k-points) on 4 vCPUs (AMD EPYC).", "r²SCAN+rVV10+SOC single point with band energies, 2 runs (8 atoms, 72 k-points): 7 s (bands at 14 k-points) and 21 s (with a search for the band edges over many further k-points) on 16 vCPUs.", "The learned potential PET-MAD, first guess at the structure, which DFT may not use (8 atoms): 13 s on 4 vCPUs (AMD EPYC).", "r²SCAN+rVV10 single point, 4 runs (8 atoms): from 11 s to 16 s (both of those: 96 k-points) on 4 vCPUs (AMD EPYC), summing to 52 s.", "r²SCAN+rVV10 relaxation, 3 runs (8 atoms): from 12 s (60 k-points, 4 steps) to 19 s (60 k-points, 8 steps) on 4 vCPUs (AMD EPYC), summing to 48 s.", "r²SCAN+rVV10 relaxation, 2 runs: 10 s (8 atoms, 252 k-points, 3 steps) and 3.5 min (96 atoms, 2×2×2 k-mesh, 7 steps) on 16 vCPUs (AMD EPYC).", "r²SCAN+rVV10 single point with band energies, 2 runs: 7 s (8 atoms, 60 k-points, bands at 126 k-points) and 40 s (96 atoms, 1 k-point, bands at 4 k-points) on 16 vCPUs (AMD EPYC).", "r²SCAN+rVV10 single point with band energies, 4 runs (8 atoms): from 7 s (12 k-points, bands at 4 k-points) to 10 s (60 k-points, bands at 32 k-points) on 4 vCPUs (AMD EPYC), summing to 34 s.", "The learned potential PET-MAD, relaxations of the shaken end members, with the choice of their supercell (96 atoms): 72 s on 4 vCPUs (AMD EPYC).", "HSE06 single point with band energies, 4 runs (8 atoms, bands at 4 k-points): from 19 s to 28 s (both of those: 12 k-points) on 16 vCPUs (AMD EPYC), summing to 89 s.", "icet and the learned potential PET-MAD, search for a special quasirandom structure, and its relaxation to start DFT from (96 atoms): 74 s on 4 vCPUs (AMD EPYC).", "r²SCAN+rVV10+SOC single point with band energies, 2 runs (8 atoms, 12 k-points, bands at 4 k-points): 12 to 19 s each on 4 vCPUs (AMD EPYC).", "r²SCAN+rVV10+SOC single point with band energies (96 atoms, 1 k-point, bands at 2 k-points): 2.2 min on 16 vCPUs (AMD EPYC).", "HSE06 single point with unfolded bands (96 atoms, 1 k-point, bands at 4 k-points): 32 min on 32 vCPUs (AMD EPYC).", "Together these used 20 vCPU-hours.", "Of these, the runs added for a random alloy's supercell (methods run: r²SCAN+rVV10, a learned potential, HSE06, r²SCAN+rVV10+SOC) used 20 vCPU-hours.", "A calculation may also rest on runs that weren't added for it.", "Its runs, timed or not, include those on its pure end members."]}}